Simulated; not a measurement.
{"formula": "Ca2YScS4", "space_group": "P2/m", "property": "band gap", "method": {"name": "HSE06, without phonons or spin–orbit coupling", "program": "dft", "known_error": "In our tests HSE06 closed several narrow gaps, of up to 0.3 eV, and an optical one of 0.75 eV. A zero can also be false where the real crystal has a lower symmetry."}, "notes": ["The calculation keeps the crystal's symmetry, so it could miss a gap that needs orbitals or charges to order, or atoms to pair."], "values": {"band_gap_eV": 0.0}, "structure": {"cell": {"a": 6.706, "b": 3.878, "c": 6.827, "beta": 109.13}, "sites": [["Ca", "1a", 0, 0, 0], ["Ca", "1e", 0.5, 0.5, 0], ["Y", "1f", 0, 0.5, 0.5], ["Sc", "1g", 0.5, 0, 0.5], ["S", "2m", 0.2543, 0, 0.7411], ["S", "2n", 0.2616, 0.5, 0.264]], "relaxed_in": "r²SCAN", "starting_structure": "a calculated one from the Alexandria database"}, "ground_state": {"method": "r²SCAN", "program": "dft", "energy_above_hull_meV_per_atom": 42, "band_gap_eV": 0.0, "magnetic_order": "none"}, "run_times": {"this_property": ["HSE06 single point with band energies (8 atoms, 96 k-points, bands at 5 k-points): 26 s on 16 vCPUs (AMD EPYC)."]}}